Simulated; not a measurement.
{"formula": "Y3ZnTe2", "space_group": "Immm", "property": "optical response and colour of a metal", "method": {"name": "r²SCAN+rVV10", "program": "dft", "known_error": "In our tests on 21 metals, its reflectance near 633 nm missed the measured one by 4 percentage points in the median, but by 19 to 28 in copper, TiN and AuAl₂, and in an earlier test by 38 in VN."}, "notes": ["The spectrum is that of independent particles, without local fields or spin–orbit coupling. The free electrons' damping isn't calculated, but taken as 0.1 eV. The transitions between bands are smeared by 0.1 eV, and their lifetimes, which would smooth peaks and dips, are left out.", "A reflectance is a flat surface's at normal incidence, and the colour is that of its mirror reflection in daylight. They and ε are means over polarisations. The film is free-standing and has that mean ε, and the sunlight is AM1.5G. The sphere is far smaller than the wavelength, and a value for a range is a mean over photon energy.", "The lowest plasmon is taken as the first energy at which ε₁ rises through zero with an ε₂ under 2, or under 5 if that zero is sharp. The strongest peak of energy loss can lie far higher. Over 8 eV ε₁ often grazes zero, so the plasmon can be many eV wide, and another zero could have counted. Its energy hasn't been tested against measurement."], "structure": {"cell": {"a": 4.146, "b": 6.071, "c": 13.224}, "sites": [["Y", "2a", 0, 0, 0], ["Y", "4i", 0, 0, 0.347], ["Zn", "2d", 0.5, 0, 0.5], ["Te", "4j", 0.5, 0, 0.173]], "relaxed_in": "r²SCAN+rVV10", "starting_structure": "a calculated one from the Alexandria database"}, "values": {"unscreened_plasma_energy_of_free_electrons_eV": 2.9, "least_unscreened_plasma_energy_over_polarisations_eV": 2.53, "polarisation_of_plasmon_and_onset": "along a", "lowest_plasmon_eV": 14.62, "interband_onset_eV": null, "reflectance_percent": {"450 nm": 30, "550 nm": 35, "633 nm": 39, "650 nm": 40}, "permittivity_at_633_nm": {"ε1": 0.87, "ε2": 9.2}, "interband_ε2": {"0.5 eV": 24, "0.75 eV": 22, "1 eV": 22, "1.25 eV": 17, "1.5 eV": 14, "2 eV": 8.7, "3 eV": 7.8, "5 eV": 6.3}, "colour_CIELAB": {"L*": 66, "a*": 1, "b*": 6, "C*": 6}, "sunlight_absorbed_by_an_opaque_piece_percent": 56, "daylight_through_a_10_nm_film_percent": 46, "width_of_hyperbolic_range_eV": 0.0, "absorption_of_a_small_sphere_in_water_um2_per_um3": {"400 to 700 nm": 20, "700 to 1350 nm": 9.0}, "mean_interband_ε2_from_800_to_2500_nm": 20}, "ground_state": {"method": "r²SCAN+rVV10", "program": "dft", "energy_above_hull_meV_per_atom": 52, "magnetic_order": "none"}, "notes_on_the_results": {"notes": ["The free electrons' plasma energy is 2.90 eV (3.4 along a, 2.5 along b and 2.8 along c). The plasmon is given for light polarised along a, where the crystal conducts best. That polarisation's ε₁ first rises through zero at 0.78 eV, but with an ε₂ of 19 that is too damped to count as a plasmon. The lowest zero that is sharp, or has little loss, is the plasmon at 14.62 eV.", "Up to 8 eV, the mean ε₂ of the transitions between bands has a local peak of 7.9 at 6.1 eV. For light polarised along a, the ε₂ of the transitions between bands is already over 1 at 0.3 eV, the lowest energy that is looked at, so no onset is given. A clear window, in which it stays under 1 just above the plasmon, is looked for only where the plasmon lies under 5 eV.", "At 633 nm, by axis, ε is 0.33 + 9.5i along a, 3.4 + 7.5i along b and −1.2 + 11i along c. Depending on the polarisation, it reflects 41% along a, 31% along b and 46% along c, a contrast of 14 points by the unrounded values.", "The absorption of a small sphere of it in water has no strong, clear peak between 0.5 and 5 eV, but rises to 44 μm² per μm³ by 5 eV. The sphere's plasmon needs ε₁ near −3.5 and a small ε₂.", "From 1.39 eV to 2.14 eV, ε₁ is negative for one polarisation and positive for another, and that is the widest of several such stretches. But to count as hyperbolic it has to be larger in size than ε₂ in both, and no such range is 0.05 eV wide. Within that stretch it comes nearest at 1.92 eV, where ε is 0.20 + 9.9i along a, 3.2 + 7.7i along b and −1.3 + 11i along c."]}, "run_times": {"this_property": ["r²SCAN+rVV10 single point with independent-particle optics (6 atoms, 432 k-points, 100 bands, k·p interpolation between the k-points): 87 s on 4 vCPUs (AMD EPYC)."]}}